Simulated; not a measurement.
{"formula": "Cs3Fe2Cl9", "space_group": "P-3m1", "property": "dielectric response", "method": {"name": "r²SCAN+U+rVV10 (U = 2.5 eV on Fe) finite displacements for the vibrations and the Born charges, by forces and Berry phases, and HSE06 perturbation theory for the electronic permittivity, at 0 K, in its magnetic order", "program": "dft", "known_error": "In our tests of this method on magnetic insulators in which HSE06 gave a value, most of them with a U, the electronic permittivity was typically 5% from the measured one (12 crystals, whose mean errors reached 10%), and the static one typically 7% (15, many measured at room temperature, whose mean errors reached 21%)."}, "notes": ["Perturbation theory here doesn't take r²SCAN with spin, so the electronic permittivity is HSE06's, on the same structure.", "The indices and the reflectance, at normal incidence, hold well below the gap and above the vibrations, and the polarisability is by Clausius and Mossotti's relation. A single permittivity is a mean over directions, and the single index and the reflectance follow from the mean electronic permittivity. The principal indices are listed lowest first, and the birefringence is their spread.", "Tensors have x along a and y in the plane of a and b, and a Born tensor is that of the atom at its site's listed position, with a row for each direction of the field. An element's sites are numbered in the structure's order.", "The listed frequencies are harmonic, at Γ and transverse, with each degenerate set given once, and a negative one is imaginary. Stability away from Γ wasn't calculated.", "The remaining notes are on the crystal's structure and ground state.", "A real form can lie above another if it is made at high pressure or temperature. DFT can also misrank two forms, as r²SCAN puts rutile above anatase, and hcp Co above bcc.", "In our tests on five chlorides and bromides, the gap in r²SCAN with a U was up to 1.5 eV too narrow.", "r²SCAN+U+rVV10 can choose the wrong magnetic order, or give one to a crystal that really has none."], "structure": {"cell": {"a": 7.1, "c": 8.819}, "sites": [["Cs", "1a", 0, 0, 0], ["Cs", "2d", "1/3", "2/3", 0.3394], ["Fe", "2d", "1/3", "2/3", 0.8194], ["Cl", "3e", 0.5, 0, 0], ["Cl", "6i", 0.1747, 0.8253, 0.684]], "relaxed_in": "r²SCAN+U+rVV10 (U = 2.5 eV on Fe)", "starting_structure": "a calculated one from the Materials Project"}, "values": {"static_permittivity": null, "electronic_permittivity": 3.38, "ionic_permittivity": null, "refractive_index": 1.84, "principal_refractive_indices": [1.805, 1.856, 1.856], "birefringence": 0.05, "reflectance_below_the_gap": 0.087, "electronic_polarisability_Å3_per_formula_unit": 40.7, "static_permittivity_tensor": null, "electronic_permittivity_tensor": [[3.44, 0, 0], [0, 3.44, 0], [0, 0, 3.26]], "born_charges_e": [{"site": "Cs1", "mean": 1.3, "tensor": [[1.46, 0, 0], [0, 1.46, 0], [0, 0, 0.96]]}, {"site": "Cs2", "mean": 1.34, "tensor": [[1.27, 0, 0], [0, 1.27, 0], [0, 0, 1.49]]}, {"site": "Fe", "mean": 3.34, "tensor": [[3.52, 0, 0], [0, 3.52, 0], [0, 0, 2.97]]}, {"site": "Cl1", "mean": -1.43, "tensor": [[-0.75, 0, 0], [0, -2.32, -1.12], [0, -0.76, -1.21]]}, {"site": "Cl2", "mean": -1.06, "tensor": [[-1.22, 0.26, -0.27], [0.26, -0.92, 0.16], [-0.42, 0.24, -1.04]]}], "infrared_active_frequencies_cm-1": [-74, 59, 63, 80, 81, 90, 128, 156, 170, 170, 188, 224, 298, 315], "permittivity_that_each_adds": null, "other_optical_frequencies_cm-1": [50, 59, 87, 91, 104, 125, 130, 134, 168, 188, 300, 334], "highest_polar_longitudinal_frequency_cm-1": 331}, "ground_state": {"method": "r²SCAN+U+rVV10", "program": "dft", "energy_above_hull_meV_per_atom": 29, "magnetic_order": "antiferromagnetic"}, "notes_on_the_results": {"notes": ["The static permittivity is too unsure to count as a result. A vibration at Γ is imaginary, at 74i cm⁻¹, so in r²SCAN+U+rVV10 the crystal would distort, unless zero-point motion or heat holds it. The ions' response holds only at a minimum. Moving the atoms along the vibration at 74i cm⁻¹ would lower the space group to Cm or C2, or further, depending on how its components are combined. From the electrons and the real vibrations alone, the static permittivity would be 6.21 in the plane of a and b and 7.04 along c, with a mean of 6.49. That leaves out a polar vibration that came out imaginary or at zero, so a real crystal's value may be far higher for a field along that vibration's dipole.", "The lowest optical vibration's kinetic energy is 72% Cl and 28% Fe, and the highest one's 73% Cl and 27% Fe.", "By site, the lowest vibration's kinetic energy is 57% Cl1, 28% Fe and 15% Cl2.", "The structure's symmetry forbids piezoelectricity.", "For comparison, the crystal was relaxed again and calculated wholly in PBEsol, with a U of 3.5 eV on Fe, without dispersion forces. Its volume there is 0.4% smaller. Its gap on the k-mesh is then 1.83 eV. That gives a mean electronic permittivity of 3.97 and no firm static one, with the lowest vibration at 68i cm⁻¹. That relaxation, and any run in PBEsol with phonons or Berry phases, count in this record's times, but not in its values.", "The remaining notes are on the crystal's structure and ground state.", "The crystal lies 29 meV per atom above another structure of this formula, a measured one (COD 4031468) in space group P6_3/mmc."]}, "run_times": {"this_property": ["r²SCAN+U+rVV10 finite-difference Γ-point phonons with their ground state (14 atoms, 36 k-points, spin-polarised): 97 s on 16 vCPUs (AMD EPYC).", "r²SCAN+U+rVV10 single point with Berry-phase polarisation (14 atoms, 4×4×4 k-mesh, spin-polarised): 17 s on 4 vCPUs (AMD EPYC).", "r²SCAN+U+rVV10 single point with Berry-phase polarisation, 11 runs (14 atoms, 4×4×4 k-mesh, spin-polarised): 9 to 29 s each on 16 vCPUs, summing to 2.7 min.", "HSE06 single point (14 atoms, 18 k-points, spin-polarised): 39 s on 16 vCPUs (Intel Xeon).", "HSE06 DFPT permittivity and Born charges with their ground state (14 atoms, 18 k-points, further k-points of its own for the field's response, spin-polarised): 2.5 min on 32 vCPUs (AMD EPYC).", "PBEsol+U single point, 2 runs (14 atoms, spin-polarised): 14 s (36 k-points) and 27 s (135 k-points) on 4 vCPUs (AMD EPYC).", "PBEsol+U relaxation (14 atoms, 36 k-points, spin-polarised, 6 steps): 27 s on 4 vCPUs (AMD EPYC).", "PBEsol+U single point with band energies (14 atoms, 135 k-points, bands at 26 k-points, spin-polarised): 15 s on 16 vCPUs (AMD EPYC).", "PBEsol+U single point with band energies (14 atoms, 135 k-points, bands at 8 k-points, spin-polarised): 34 s on 4 vCPUs (AMD EPYC).", "PBEsol+U DFPT Γ-point phonons, permittivity and Born charges with their ground state (14 atoms, 36 k-points, further k-points of its own for the field's response, spin-polarised): 75 s on 16 vCPUs (AMD EPYC).", "Together these used 3.2 vCPU-hours."]}}